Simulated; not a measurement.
{"formula": "Y4CuTe2Se", "space_group": "P2/m", "property": "orbital make-up of the electronic states", "method": {"name": "r²SCAN+rVV10, with Löwdin's projections of the states", "program": "our DFT code", "known_error": "In our tests on 61 crystals, our DFT code and VASP agreed within 0.05 eV on a centre and 1 point on a share nine times in ten, but another choice of orbitals often changes a share by 10 to 60% of itself, and typically moves a centre by 0.1 eV, or by 0.3 for an early metal's d and 0.7 for a metal's p."}, "notes": ["Our DFT code projects the states on free atoms' orbitals, made orthogonal by Löwdin's method, and our own script averages over energy, so counts and shares are approximate.", "A shell's centre is the mean energy of the middle 80% of its filled states, over all its element's atoms, and its marks are the means around their 10% and 90% points. Its count includes its share of the bonds, so a formally empty shell has one too.", "Energies are from the Fermi level, and states are counted down to −12 eV, or −17 for Y 4d, Te 5s, Te 5p and Se 4p. A shell may have gaps between its marks, so its centre is a mean and needn't be a level. Weight in a distant band can pull a mark far out, and the centre too.", "Densities of states are of both spins, and are converged to about 5%, except beside narrow peaks and in dips. Those at the Fermi level are averaged over about 0.1 eV, so beside a steep edge they take in its tail.", "The rest of the states lies in shells that aren't named, such as most elements' outer s, or in no orbital, as between the atoms. Most metals' empty p shells aren't projected on, so their neighbours' counts and shares take in part of that weight.", "The d shell of Y is wide enough to take in part of the neighbours' states, so its weight in the filled states and at the Fermi level can be too high.", "These states are calculated without spin–orbit coupling, which would split Se 4p and Te 5p."], "structure": {"cell": {"a": 7.359, "b": 4.076, "c": 7.387, "beta": 108.15}, "sites": [["Y", "2m", 0.2498, 0, 0.7775], ["Y", "2n", 0.2284, 0.5, 0.217], ["Cu", "1a", 0, 0, 0], ["Te", "1f", 0, 0.5, 0.5], ["Te", "1g", 0.5, 0, 0.5], ["Se", "1e", 0.5, 0.5, 0]], "relaxed_in": "r²SCAN+rVV10", "starting_structure": "a calculated one from the Alexandria database"}, "values": {"filled_shells": {"Y 4d": {"electrons_per_atom": 2.2, "centre_eV": -2.58, "lower_mark_eV": null, "upper_mark_eV": -0.2}, "Cu 3d": {"electrons_per_atom": 9.6, "centre_eV": -3.27, "lower_mark_eV": -3.5, "upper_mark_eV": -3.0}, "Te 5s": {"electrons_per_atom": 1.6, "centre_eV": -12.32, "lower_mark_eV": -12.7, "upper_mark_eV": -11.6}, "Te 5p": {"electrons_per_atom": 4.5, "centre_eV": -3.94, "lower_mark_eV": -5.3, "upper_mark_eV": -2.7}, "Se 4p": {"electrons_per_atom": 4.6, "centre_eV": -4.8, "lower_mark_eV": -5.7, "upper_mark_eV": -3.6}}, "states_at_the_fermi_level_per_eV_per_atom": 0.64, "mean_states_per_eV_per_atom_in_ranges_from_the_fermi_level": {"−1.5 to 0 eV": 0.42, "−0.3 to 0 eV": 0.65, "0 to 0.3 eV": 0.47, "0 to 1.5 eV": 0.5}, "shares_at_the_fermi_level_percent": {"Y 4d": 77, "Te 5p": 5, "Cu 3d": 2, "Se 4p": 1, "the rest": 15}, "states_at_the_fermi_level_per_eV_per_atom_of_its_element": {"Y 4d": 0.99, "Cu 3d": 0.086, "Te 5s": 0.005, "Te 5p": 0.13, "Se 4p": 0.056}}, "ground_state": {"method": "r²SCAN+rVV10", "program": "our DFT code", "energy_above_hull_meV_per_atom": 31, "magnetic_order": "none"}, "notes_on_the_results": {"notes": ["Part of Y 4d lies far down, among the s bands, which pull its lower mark down to −7.5 eV, so that isn't given as a value.", "Within 1.5 eV of the Fermi level the density of states, per eV and atom and averaged over about 0.1 eV, is highest (0.79) at −0.60 eV. It stays above half of that from −0.88 to +0.18 eV. Unaveraged, it is under 0.002, as in a gap or a very light band, from about −2.17 to −1.37 eV."]}, "run_times": {"this_property": ["Our DFT code, r²SCAN+rVV10 single point with density of states (8 atoms, 225 k-points, 1,600-point k-mesh for the density of states): 49 s on 16 vCPUs (AMD EPYC)."]}}